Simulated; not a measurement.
{"formula": "KLiPuCl5", "space_group": "C2/c", "property": "effective masses", "method": {"name": "r²SCAN+rVV10 without spin–orbit coupling or phonons, as the bare bands' conductivity masses, averaged over each edge's carriers at 300 K", "program": "The DFT code and BoltzTraP2 26.3.1"}, "notes": ["A carrier's mass is the harmonic mean over directions.", "The distance to the next band is the least at one k-point, among the states within 0.1 eV of the edge.", "A density-of-states mass is that of one band with both spins which would hold as many carriers.", "The moments are held in their order, which a real crystal may have lost at 300 K. Another order, even of nearly the same energy, can halve or double a heavy mass.", "Values are capped at 50 mₑ. A heavier mass is only rough, and the interpolation's noise can make it far too light.", "In reality an actinide's 5f bands are much changed by spin–orbit coupling and by correlation, which are left out, so the figures for any edge that is made of them are only a rough guide.", "Coordinates of k are in the reciprocal axes of the conventional cell.", "The remaining notes are on the crystal's structure and ground state.", "A partly filled 5f shell has several states in r²SCAN, and a calculation can end in one that is up to 0.1 eV per atom above the lowest, with another gap and another ranking of the magnetic orders.", "r²SCAN puts the filled 5f levels of plutonium too high and the empty ones too low, so the real gap may be much wider than r²SCAN's, as it was by 1.5 to 2 eV in our tests of three dioxides.", "With spin–orbit coupling a gap in r²SCAN+rVV10 is usually too narrow, so it needn't be nearer the real one than the gap without.", "r²SCAN+rVV10 can choose the wrong magnetic order, or give one to a crystal that really has none."], "caution": "Some of these results are doubtful; see the notes after them.", "structure": {"cell": {"a": 8.572, "b": 11.935, "c": 9.749, "beta": 111.4}, "sites": [["K", "4e", 0, 0.3624, 0.25], ["Li", "4e", 0, 0.6876, 0.25], ["Pu", "4a", 0, 0, 0], ["Cl", "4e", 0, 0.1034, 0.25], ["Cl", "8f", 0.1262, 0.199, 0.6244], ["Cl", "8f", 0.1807, 0.4302, 0.9416]], "relaxed_in": "r²SCAN+rVV10", "starting_structure": "a calculated one from the Alexandria database"}, "values": {"electron_mass_mₑ": 23, "electron_masses_by_direction_mₑ": {"along c": 8.5, "along b": "over 50", "normal to the bc plane": "over 50"}, "electron_density_of_states_mass_mₑ": 13, "effective_density_of_conduction_states_at_300_K_per_cm3": 1.2e+21, "conduction_bottom_at": "zone-boundary point k = (0, 1, 0)", "distance_to_the_next_conduction_band_of_its_spin_eV": 0.0, "distance_to_the_conduction_bottom_of_the_other_spin_eV": 1.61, "hole_mass_mₑ": "over 50", "hole_masses_by_direction_mₑ": {"along c": "over 50", "along b": "over 50", "normal to the bc plane": "over 50"}, "hole_density_of_states_mass_mₑ": 26, "effective_density_of_valence_states_at_300_K_per_cm3": 3.4e+21, "valence_top_at": "zone-boundary point k = (0.5, 0.5, 0)", "distance_to_the_next_valence_band_of_its_spin_eV": 0.0, "distance_to_the_valence_top_of_the_other_spin_eV": 2.49}, "ground_state": {"method": "r²SCAN+rVV10", "program": "dft", "energy_above_hull_meV_per_atom": 69, "magnetic_order": "ferromagnetic", "kind_of_order_is_decided_in_this_method": false}, "notes_on_the_results": {"notes": ["Electrons, whose edge lies at the zone-boundary point k = (0, 1, 0): 8.48 mₑ along c, 140 along b and 170 normal to the bc plane, with a harmonic mean of 22.9. Their density-of-states mass, that of one band with both spins which would hold as many carriers as all their valleys do, is 13.1 mₑ. At the edge's own wavevector, the next band of its spin lies 0.03 eV higher. Among the states within 0.1 eV of the edge, that vertical distance falls to zero. The other spin's edge lies about 1.61 eV higher.", "The valence band comes within 0.02 eV of its top at the zone-boundary point k = (0, 1, 0) too.", "Holes, whose edge lies at the zone-boundary point k = (0.5, 0.5, 0): 580 mₑ along c, 20000 along b and 25000 normal to the bc plane, with a harmonic mean of 1600. Their band comes within 0.02 eV of that edge at the zone-boundary point k = (0, 1, 0), where the gap counts as direct. Their density-of-states mass, that of one band with both spins which would hold as many carriers as all their valleys do, is 26.3 mₑ. At the edge's own wavevector, the next band of its spin lies 0.01 eV lower. Among the states within 0.1 eV of the edge, that vertical distance falls to zero. The other spin's edge lies about 2.49 eV lower.", "HSE06 puts the valence top at Γ, so the holes' masses may differ from these.", "The gap of these bands, 1.07 eV, is well under HSE06's, 3.52, so their edges may be other states than the real ones, or have other shapes.", "The remaining notes are on the crystal's structure and ground state.", "The ground state's moments on plutonium are the spins alone, without the orbital moments that spin–orbit coupling brings. The real moments on plutonium, and their order, may be quite different, or they may vanish.", "The magnetic order is undecided, since the lowest states are too close to rank with confidence."], "on_the_method": {"known_error": "We have no test on magnets or on bands as narrow as its electrons' and holes', whose masses depend strongly on the functional, and whose real carriers often hop as small polarons."}}, "run_times": {"this_property": ["r²SCAN+rVV10 single point with band energies, 6 runs (16 atoms, 96 k-points, spin-polarised): from 1.8 min (bands at 39 k-points) to 5.0 min (bands at 320 k-points) on 16 vCPUs (Intel Xeon), summing to 20 min.", "BoltzTraP2, band interpolation and Boltzmann transport (16 atoms, 10 bands, 204 irreducible k-points): 4 s on 4 vCPUs (AMD EPYC).", "Together these used 5.2 vCPU-hours."]}}